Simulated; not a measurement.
{"formula": "K4(Se2)(SeH)2", "space_group": "C2/m", "property": "refractive index and optical absorption", "method": {"name": "r²SCAN+rVV10 by independent particles, moved to HSE06's gap, without excitons, local fields, phonons or spin–orbit coupling", "program": "dft", "known_error": "In our tests on 54 crystals with direct gaps over 1.2 eV, it missed the refractive index measured below the gap by 3% on average, while Abbe numbers were about a quarter too high, and absorption near the edge was often only half the measured."}, "notes": ["Local fields, which are strong in a molecule or a molecular ion, would lower the index most along its bonds, and can halve the birefringence.", "The onsets share the error of HSE06's gap. In our tests on 150 semiconductors to which it gave 1 to 4 eV, HSE06 missed the measured gap by 0.3 eV on average, and was up to about 1 eV too narrow in ionic ones.", "Coordinates of k are in the reciprocal axes of the conventional cell.", "The remaining notes are on the crystal's structure and ground state.", "The gap in r²SCAN+rVV10 is typically 20 to 30% too narrow, by our tests."], "structure": {"cell": {"a": 11.316, "b": 4.781, "c": 11.101, "beta": 111.41}, "sites": [["K", "4i", 0.0842, 0, 0.3946], ["K", "4i", 0.3248, 0, 0.8769], ["H", "4i", 0.3113, 0, 0.2177], ["Se", "4i", 0.0441, 0, 0.9168], ["Se", "4i", 0.3638, 0, 0.3602]], "relaxed_in": "r²SCAN+rVV10", "starting_structure": "a calculated one from the Alexandria database"}, "values": {"refractive_index_at_long_wavelengths": 1.86, "electronic_permittivity": 3.47, "refractive_index_at_589_nm": 1.93, "refractive_index_at_589_nm_by_polarisation": {"along b": 1.86, "at 39° from a": 1.89, "at 18° from c": 2.05}, "birefringence_at_long_wavelengths": 0.17, "birefringence_at_589_nm": 0.183, "abbe_number": null, "onset_of_direct_absorption_at_1_per_μm_eV": 2.62, "onset_above_band_gap_eV": 0.28, "onset_of_direct_absorption_at_10_per_μm_eV": 4.14, "direct_absorption_at_589_nm_per_μm": 0, "efficiency_of_an_ideal_solar_cell_0.5_μm_thick_by_direct_absorption_percent": 5.4}, "ground_state": {"method": "r²SCAN+rVV10", "program": "dft", "energy_above_hull_meV_per_atom": 35, "magnetic_order": "none"}, "notes_on_the_results": {"notes": ["Every transition is moved up by 0.64 eV, which makes the least direct gap 2.54 eV, as in HSE06. The band gap in HSE06 is 2.34 eV, and without phonons nothing is absorbed between the two.", "The transition across r²SCAN+rVV10's least direct gap, at a point near k = (0.31, 0, −0.37), is weak: its Kane energy 2|p|²/m is 0.13 eV, as a mean over polarisations. The first transition at that point whose mean Kane energy is 1 eV or more lies 2.58 eV higher.", "Some polarisation reaches 1 per μm at 2.54 eV, and each has done so by 3.70 eV. But they don't all reach it at once until 3.97 eV.", "Up to 10 eV, the mean ε₂, smoothed by 0.1 eV, has peaks of 2.3 at 4.6 eV, 9.5 at 6.4 eV, 4.4 at 8.8 eV and 2.9 at 9.8 eV.", "The mean index rises by 0.0867 from 656 to 486 nm, for an Abbe number of 10.8, which doesn't count, since the crystal absorbs at or near those wavelengths.", "Sunlight (AM1.5G) offers 8.3 mA/cm² above the band gap of 2.34 eV, of which a film 500 nm thick on a mirror, with no reflection at its front, absorbs 2.9 by direct transitions. With only the radiative loss of a perfect absorber with that gap, a film's efficiency would be 5.4%."]}, "run_times": {"this_property": ["HSE06 single point with band energies (10 atoms, 40 k-points, bands at 6 k-points): 19 s on 16 vCPUs (Intel Xeon).", "r²SCAN+rVV10 single point with independent-particle optics (10 atoms, 72 k-points, 36-point k-mesh for the optics, 102 bands, k·p interpolation between the k-points): 64 s on 4 vCPUs (Intel Xeon).", "r²SCAN+rVV10 single point with independent-particle optics (10 atoms, 72 k-points, 1 k-point for the optics, 19 empty bands): 58 s on 4 vCPUs (Intel Xeon).", "Together these used 13 vCPU-minutes."]}}